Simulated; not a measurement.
{"formula": "Li2PaUO6", "space_group": "R-3", "property": "refractive index and optical absorption", "method": {"name": "r²SCAN by independent particles, moved to HSE06's gap, without excitons, local fields, phonons or spin–orbit coupling", "program": "dft", "known_error": "We have no test on magnets, and in our tests on 54 other crystals with direct gaps over 1.2 eV, it missed the refractive index measured below the gap by 3% on average."}, "notes": ["Spin–orbit coupling, which is left out, splits a partly filled f shell, and may change the gap and this spectrum markedly.", "The onsets share the error of HSE06's gap. We have no test on such magnets, and in our tests on four magnetic dioxides of actinides HSE06 missed the measured gap by 0.3 eV on average.", "The remaining notes are on the crystal's structure and ground state.", "Few compounds of Pa have been made, so a missing competing phase is likelier than usual.", "A partly filled 5f shell has several states in r²SCAN, and a calculation can end in one that is up to 0.1 eV per atom above the lowest, with another gap and another ranking of the magnetic orders.", "The ground state's moments on uranium are the spins alone, without the orbital moments that spin–orbit coupling brings. The real moments on uranium, and their order, may be quite different, or they may vanish.", "r²SCAN puts the filled 5f levels of uranium too high and the empty ones too low, so the real gap may be much wider than r²SCAN's, as it was by 1.5 to 2 eV in our tests of three dioxides.", "With spin–orbit coupling a gap in r²SCAN is usually too narrow, so it needn't be nearer the real one than the gap without.", "r²SCAN can choose the wrong magnetic order, or give one to a crystal that really has none."], "caution": "Some of these results are doubtful; see the notes after them.", "values": {"refractive_index_at_long_wavelengths": 1.98, "electronic_permittivity": 3.9, "refractive_index_at_589_nm": 2.01, "refractive_index_at_589_nm_by_polarisation": {"across c": 2.0, "along c": 2.03}, "birefringence_at_long_wavelengths": 0.031, "birefringence_at_589_nm": 0.033, "abbe_number": 39, "onset_of_direct_absorption_at_1_per_μm_eV": 3.93, "onset_above_band_gap_eV": 0.1, "onset_of_direct_absorption_at_10_per_μm_eV": 6.01, "direct_absorption_at_589_nm_per_μm": 0, "efficiency_of_an_ideal_solar_cell_0.5_μm_thick_by_direct_absorption_percent": 0.1}, "structure": {"cell": {"a": 5.429, "c": 15.277}, "sites": [["Li", "6c", 0, 0, 0.2273], ["Pa", "3a", 0, 0, 0], ["U", "3b", 0, 0, 0.5], ["O", "18f", 0.0045, 0.3554, 0.7533]], "relaxed_in": "r²SCAN", "starting_structure": "a calculated one from the Alexandria database"}, "ground_state": {"method": "r²SCAN", "program": "dft", "energy_above_hull_meV_per_atom": 22, "magnetic_order": "ferromagnetic", "kind_of_order_is_decided_in_this_method": false}, "notes_on_the_results": {"notes": ["Every transition is moved up by 2.16 eV, which makes the least direct gap 3.83 eV, as in HSE06. That is also its band gap.", "The transition across r²SCAN's least direct gap, at Γ, is forbidden or nearly so: its Kane energy 2|p|²/m is under 0.01 eV. The first transition at that point whose mean Kane energy is 1 eV or more lies 2.87 eV higher.", "Some polarisation reaches 1 per μm at 3.92 eV, but from 4.29 to 5.83 eV none does, and only at 5.84 eV do they all. By axis, it is first reached at 3.92 eV across c and 5.84 eV along c. In between, the strongest absorption falls back to 0.10 per μm, at 5.04 eV.", "Up to 11 eV, the mean ε₂, smoothed by 0.1 eV, has peaks of 4.6 at 7.0 eV and 5.3 at 9.0 eV.", "The shift exceeds the gap that it corrects, so the strength of the absorption near the edge is uncertain. Where that absorption is strong, the index is uncertain too, even at long wavelengths. In a magnet one shift for all transitions is crude, and those within an ion's own shell, which colour many such crystals, are missing. With Pa and uranium, spin–orbit coupling could lower the edge by anything from almost nothing to about 1.2 eV, and no value from this spectrum is corrected for that. If p, d or f levels of Pa and uranium form a band edge, spin–orbit coupling mixes them, which can brighten a weak or forbidden transition, though not one that parity forbids, and can shrink the spread between polarisations. r²SCAN misplaces the f levels of Pa and uranium, so the transitions from or to them are unreliable.", "A weaker band lies below the main absorption, and the onset at 1 per μm may be either's.", "The remaining notes are on the crystal's structure and ground state.", "The magnetic order is undecided, since the lowest states are too close to rank with confidence.", "The gap depends on the order: in r²SCAN and on the same k-points, another state, with opposed spins and no net moment, has a gap that is 0.09 eV wider."]}, "run_times": {"this_property": ["HSE06 single point, 2 runs (10 atoms, 4×4×4 k-mesh, spin-polarised): 39 to 44 s each on 16 vCPUs (AMD EPYC).", "PBEsol+U single point, 2 runs (10 atoms, 25 k-points, spin-polarised): 5 to 6 s each on 4 vCPUs (AMD EPYC).", "PBEsol+U search for the lowest filling of the orbitals (10 atoms, 25 k-points, spin-polarised, light settings): 30 s on 4 vCPUs (AMD EPYC).", "r²SCAN single point with independent-particle optics, 2 runs (10 atoms, 392 k-points, spin-polarised): 20 s (1 k-point for the optics, 39 empty bands) and 2.9 min (54 empty bands, k·p interpolation between the k-points) on 16 vCPUs.", "Together these used 77 vCPU-minutes."]}}